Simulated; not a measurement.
{"formula": "AgInF4", "space_group": "P2_1/c", "property": "orbital make-up of the electronic states", "method": {"name": "r²SCAN, with Löwdin's projections of the states", "program": "our DFT code", "known_error": "In our tests on 61 crystals, our DFT code and VASP agreed within 0.05 eV on a centre and 1 point on a share nine times in ten, but another choice of orbitals often changes a share by 10 to 60% of itself, and typically moves a centre by 0.1 eV, or by 0.3 for an early metal's d and 0.7 for a metal's p."}, "notes": ["Our DFT code projects the states on free atoms' orbitals, made orthogonal by Löwdin's method, and our own script averages over energy, so counts and shares are approximate.", "A shell's centre is the mean energy of the middle 80% of its filled states, over all its element's atoms, and its marks are the means around their 10% and 90% points. Its count includes its share of the bonds, so a formally empty shell has one too.", "What a shell has below the lowest energy that is counted, as in the 2s bands of N, O and F, is left out, so its count can be short.", "Energies are from the valence-band top, and states are counted down to −12 eV, or −17 for In 5s. A shell may have gaps between its marks, so its centre is a mean and needn't be a level. Weight in a distant band can pull a mark far out, and the centre too.", "The shares of the highest filled and the lowest empty state are means over any states that are degenerate with them. Those within 0.3 eV can differ, since a flatter band nearby can outweigh that state.", "These states are calculated without spin–orbit coupling, which would split In 5p.", "The remaining notes are on the crystal's structure and ground state.", "r²SCAN puts Cu's and Ag's filled d levels too high, so such a compound's gap is typically 1 to 2 eV too narrow, and can close."], "caution": "Some of these results are doubtful; see the notes after them.", "structure": {"cell": {"a": 5.882, "b": 5.336, "c": 5.649, "beta": 97.83}, "sites": [["Ag", "2a", 0, 0, 0], ["In", "2d", 0.5, 0, 0.5], ["F", "4e", 0.1866, 0.1479, 0.3856], ["F", "4e", 0.384, 0.6804, 0.2945]], "relaxed_in": "r²SCAN", "starting_structure": "a calculated one from the Open Quantum Materials Database"}, "values": {"filled_shells": {"Ag 4d": {"electrons_per_atom": 9.9, "centre_eV": -1.12, "lower_mark_eV": -2.5, "upper_mark_eV": -0.4}, "In 5s": {"electrons_per_atom": 0.4, "centre_eV": -7.16, "lower_mark_eV": -7.7, "upper_mark_eV": -5.4}, "In 5p": {"electrons_per_atom": 0.5, "centre_eV": -5.51, "lower_mark_eV": -6.4, "upper_mark_eV": -4.0}, "F 2p": {"electrons_per_atom": 5.6, "centre_eV": -4.48, "lower_mark_eV": -6.1, "upper_mark_eV": -3.4}}, "shares_within_0.3_eV_of_the_valence_band_top_percent": {"Ag 4d": 78, "F 2p": 19, "the rest": 2}, "shares_within_0.3_eV_of_the_conduction_band_bottom_percent": {"In 5s": 35, "F 2p": 5, "Ag 4d": 2, "In 5p": 2, "the rest": 57}, "shares_of_the_highest_filled_state_percent": {"Ag 4d": 75, "F 2p": 23, "the rest": 1}, "shares_of_the_lowest_empty_state_percent": {"In 5s": 35, "F 2p": 3, "Ag 4d": 2, "the rest": 60}}, "ground_state": {"method": "r²SCAN", "program": "our DFT code", "energy_above_hull_meV_per_atom": 18, "magnetic_order": "none"}, "notes_on_the_results": {"notes": ["The rest of the states lies in shells that aren't named, such as most elements' outer s, or in no orbital, as between the atoms. At the conduction-band bottom it is so large that the named shells are a poor description. Most metals' empty p shells aren't projected on, so their neighbours' counts and shares take in part of that weight."]}, "run_times": {"this_property": ["Our DFT code, r²SCAN single point with density of states (12 atoms, 5×5×5 k-mesh, 1,100-point k-mesh for the density of states): 20 s on 16 vCPUs (AMD EPYC)."]}}